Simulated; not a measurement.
{"formula": "ZnSbN", "space_group": "Cm", "property": "orbital make-up of the electronic states", "method": {"name": "r²SCAN+rVV10, with Löwdin's projections of the states", "program": "our DFT code", "known_error": "In our tests on 61 crystals, our DFT code and VASP agreed within 0.05 eV on a centre and 1 point on a share nine times in ten, but another choice of orbitals often changes a share by 10 to 60% of itself, and typically moves a centre by 0.1 eV, or by 0.3 for an early metal's d and 0.7 for a metal's p."}, "notes": ["Our DFT code projects the states on free atoms' orbitals, made orthogonal by Löwdin's method, and our own script averages over energy, so counts and shares are approximate.", "A shell's centre is the mean energy of the middle 80% of its filled states, over all its element's atoms, and its marks are the means around their 10% and 90% points. Its count includes its share of the bonds, so a formally empty shell has one too.", "What a shell has below the lowest energy that is counted, as in the 2s bands of N, O and F, is left out, so its count can be short.", "In our tests against measurement (in arXiv:1505.05245 and arXiv:2007.11150), r²SCAN put the d states of Zn and Cd 1.6 to 3.2 eV too high.", "Energies are from the Fermi level, and states are counted down to −12 eV, or −17 for Zn 3d and Sb 5s. A shell may have gaps between its marks, so its centre is a mean and needn't be a level. Weight in a distant band can pull a mark far out, and the centre too.", "Densities of states are of both spins, and are converged to about 5%, except beside narrow peaks and in dips. Those at the Fermi level are averaged over about 0.1 eV, so beside a steep edge they take in its tail.", "The rest of the states lies in shells that aren't named, such as most elements' outer s, or in no orbital, as between the atoms. Most metals' empty p shells aren't projected on, so their neighbours' counts and shares take in part of that weight.", "These states are calculated without spin–orbit coupling, which would split Sb 5p."], "caution": "The crystal's structure or ground state is in some doubt; see the notes after the results.", "values": {"filled_shells": {"Zn 3d": {"electrons_per_atom": 10.0, "centre_eV": -7.6, "lower_mark_eV": -8.0, "upper_mark_eV": -7.2}, "Sb 5s": {"electrons_per_atom": 1.9, "centre_eV": -8.89, "lower_mark_eV": -10.9, "upper_mark_eV": -4.0}, "Sb 5p": {"electrons_per_atom": 3.8, "centre_eV": -2.5, "lower_mark_eV": -6.3, "upper_mark_eV": -0.6}, "N 2p": {"electrons_per_atom": 3.0, "centre_eV": -7.22, "lower_mark_eV": -9.0, "upper_mark_eV": -5.9}}, "states_at_the_fermi_level_per_eV_per_atom": 0.17, "mean_states_per_eV_per_atom_in_ranges_from_the_fermi_level": {"−1.5 to 0 eV": 0.33, "−0.3 to 0 eV": 0.24, "0 to 0.3 eV": 0.16, "0 to 1.5 eV": 0.1}, "shares_at_the_fermi_level_percent": {"Sb 5p": 84, "Sb 5s": 3, "Zn 3d": 2, "the rest": 11}, "states_at_the_fermi_level_per_eV_per_atom_of_its_element": {"Zn 3d": 0.011, "Sb 5s": 0.017, "Sb 5p": 0.42, "N 2p": 0.001}}, "structure": {"cell": {"a": 7.867, "b": 3.276, "c": 11.112, "beta": 102.21}, "sites": [["Zn", "2a", 0, 0, 0], ["Zn", "2a", 0.3201, 0, 0.1228], ["Sb", "2a", 0.0753, 0, 0.2567], ["Sb", "2a", 0.2448, 0, 0.866], ["N", "2a", 0.3814, 0, 0.5637], ["N", "2a", 0.5163, 0, 0.5523]], "relaxed_in": "r²SCAN+rVV10", "starting_structure": "a calculated one from the Alexandria database"}, "ground_state": {"method": "r²SCAN+rVV10", "program": "our DFT code", "energy_above_hull_meV_per_atom": 110, "magnetic_order": "none"}, "notes_on_the_results": {"notes": ["Within 1.5 eV of the Fermi level the density of states, per eV and atom and averaged over about 0.1 eV, is highest (0.50) at the lower end of that range. Within 1.5 eV of the Fermi level it is lowest (0.068) at +1.00 eV.", "The remaining notes are on the crystal's structure and ground state.", "The crystal's relaxation moved far from the starting structure."]}, "run_times": {"this_property": ["Our DFT code, r²SCAN+rVV10 single point with density of states (6 atoms, 12×12×12 k-mesh, 22×22×22 k-mesh for the density of states): 2.0 min on 16 vCPUs (AMD EPYC)."]}}